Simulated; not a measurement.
{"formula": "Y2PdPt4Ga3", "space_group": "P-4m2", "property": "optical response and colour of a metal", "method": {"name": "r²SCAN", "program": "dft", "known_error": "In our tests on 21 metals, its reflectance near 633 nm missed the measured one by 4 percentage points in the median, but by 19 to 28 in copper, TiN and AuAl₂, and in an earlier test by 38 in VN."}, "notes": ["The spectrum is that of independent particles, without local fields or spin–orbit coupling. The free electrons' damping isn't calculated, but taken as 0.1 eV. The transitions between bands are smeared by 0.1 eV, and their lifetimes, which would smooth peaks and dips, are left out.", "A reflectance is a flat surface's at normal incidence, and the colour is that of its mirror reflection in daylight. They and ε are means over polarisations. The film is free-standing and has that mean ε, and the sunlight is AM1.5G. The sphere is far smaller than the wavelength, and a value for a range is a mean over photon energy.", "The lowest plasmon is taken as the first energy at which ε₁ rises through zero with an ε₂ under 2, or under 5 if that zero is sharp. The strongest peak of energy loss can lie far higher. Over 8 eV ε₁ often grazes zero, so the plasmon can be many eV wide, and another zero could have counted. Its energy hasn't been tested against measurement."], "structure": {"cell": {"a": 4.006, "c": 11.41}, "sites": [["Y", "2g", 0, 0.5, 0.2447], ["Pd", "1a", 0, 0, 0], ["Pt", "1c", 0.5, 0.5, 0.5], ["Pt", "1d", 0, 0, 0.5], ["Pt", "2g", 0, 0.5, 0.8437], ["Ga", "1b", 0.5, 0.5, 0], ["Ga", "2g", 0, 0.5, 0.6309]], "relaxed_in": "r²SCAN", "starting_structure": "a calculated one from the Alexandria database"}, "values": {"unscreened_plasma_energy_of_free_electrons_eV": 4.05, "least_unscreened_plasma_energy_over_polarisations_eV": 3.28, "polarisation_of_plasmon_and_onset": "across c", "lowest_plasmon_eV": 13.36, "interband_onset_eV": null, "reflectance_percent": {"450 nm": 46, "550 nm": 52, "633 nm": 56, "650 nm": 57}, "permittivity_at_633_nm": {"ε1": -4.4, "ε2": 15}, "interband_ε2": {"0.5 eV": 94, "0.75 eV": 50, "1 eV": 37, "1.25 eV": 25, "1.5 eV": 21, "2 eV": 15, "3 eV": 10, "5 eV": 7.7}, "plasmonic_quality_−ε1/ε2_at_633_nm": 0.29, "colour_CIELAB": {"L*": 77, "a*": 3, "b*": 6, "C*": 6}, "sunlight_absorbed_by_an_opaque_piece_percent": 40, "daylight_through_a_10_nm_film_percent": 32, "width_of_hyperbolic_range_eV": 0.0, "absorption_of_a_small_sphere_in_water_um2_per_um3": {"400 to 700 nm": 21, "700 to 1350 nm": 5.7}, "mean_interband_ε2_from_800_to_2500_nm": 40}, "ground_state": {"method": "r²SCAN", "program": "dft", "energy_above_hull_meV_per_atom": 71, "magnetic_order": "none"}, "notes_on_the_results": {"notes": ["The free electrons' plasma energy is 4.05 eV (4.4 across c and 3.3 along c). The plasmon is given for light polarised across c, where the crystal conducts best. That polarisation's ε₁ first rises through zero at 3.54 eV, but with an ε₂ of 8.5 that is too damped to count as a plasmon. The lowest zero that is sharp, or has little loss, is the plasmon at 13.36 eV.", "For light polarised across c, the ε₂ of the transitions between bands is already over 1 at 0.3 eV, the lowest energy that is looked at, so no onset is given. A clear window, in which it stays under 1 just above the plasmon, is looked for only where the plasmon lies under 5 eV.", "At 633 nm, depending on the polarisation, it reflects 57% across c and 54% along c, a contrast of 3 points.", "The absorption of a small sphere of it in water has no strong, clear peak between 0.5 and 5 eV, but rises to 63 μm² per μm³ by 5 eV. The sphere's plasmon needs ε₁ near −3.5 and a small ε₂.", "From 3.15 eV to 3.54 eV, ε₁ is negative for one polarisation and positive for another, and that is the widest of several such stretches. But to count as hyperbolic it has to be larger in size than ε₂ in both, and no such range is 0.05 eV wide. Within that stretch it comes nearest at 3.32 eV, where ε is −1.1 + 9.6i across c and 2.2 + 9.0i along c."]}, "run_times": {"this_property": ["r²SCAN single point with independent-particle optics (10 atoms, 324 k-points, 162-point k-mesh for the optics, 168 bands, k·p interpolation between the k-points): 4.1 min on 4 vCPUs (Intel Xeon)."]}}